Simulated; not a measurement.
{"formula": "SiC", "space_group": "R3m", "property": "quasiparticle band gap", "method": {"name": "G₀W₀ from r²SCAN, without phonons or spin–orbit coupling", "program": "our DFT code", "known_error": "In our tests on 44 semiconductors without heavy atoms, none an oxide, G₀W₀ from r²SCAN missed the measured band gap by 0.15 eV on average, and was more often too wide."}, "notes": ["Our DFT code gives the quasiparticle levels, and our own scripts extrapolate them in plane waves and k-points and interpolate them onto a denser mesh of k-points.", "Coordinates of k are in the reciprocal axes of the conventional cell."], "caution": "Some of these results are doubtful; see the notes after them.", "values": {"band_gap_eV": 3.2, "gap_type": "indirect", "valence_top_at": "Γ", "conduction_bottom_at": "zone-boundary point k = (0, 0.5, 1)", "least_direct_gap_eV": 4.63, "least_direct_gap_at": "near k = (0, 0.47, 0.33)", "numerical_error_eV": 0.07, "quasiparticle_weight_at_valence_top": 0.8, "quasiparticle_weight_at_conduction_bottom": 0.83, "gap_between_the_same_states_in_r²SCAN_eV": 2.32, "gap_between_the_same_states_with_bare_exchange_eV": 8.9}, "measured": ["Measured: band gap 3.0 eV (15R, indirect).", "Measured: band gap 3.02 eV (15R, 0 K, indirect).", "Measured on SiC (cubic, F-43m): smallest direct gap 6.0 eV (300 K).", "Measured on SiC (3C, F-43m): smallest direct gap 6.0 eV (298 K)."], "structure": {"cell": {"a": 3.078, "c": 37.775}, "sites": [["Si", "3a", 0, 0, 0], ["Si", "3a", 0, 0, 0.1334], ["Si", "3a", 0, 0, 0.2668], ["Si", "3a", 0, 0, 0.5334], ["Si", "3a", 0, 0, 0.7334], ["C", "3a", 0, 0, 0.05], ["C", "3a", 0, 0, 0.1833], ["C", "3a", 0, 0, 0.3167], ["C", "3a", 0, 0, 0.5835], ["C", "3a", 0, 0, 0.7835]], "relaxed_in": "r²SCAN", "starting_structure": "a calculated one from the Materials Project"}, "ground_state": {"method": "r²SCAN", "program": "our DFT code", "energy_above_hull_meV_per_atom": 0, "band_gap_eV": 2.32, "magnetic_order": "none"}, "notes_on_the_results": {"notes": ["Those differ slightly, which adds to the error of any difference between the runs, and can by itself fail a check.", "On 64 k-points, with the screening and the empty bands cut off at 100 eV, G₀W₀'s gap is an unconverged 2.84 eV. Extrapolating the mesh, from 25 and 64 points, changes that by 0.00 eV. Extrapolating the basis, by runs with harder PAW files and cutoffs of up to 260 eV on a coarser mesh, and by a remainder that is fitted to higher cutoffs in small cells, changes it by +0.36 eV. The numerical error is about ±0.07 eV, mostly from the basis.", "The remaining notes are on the crystal's structure and ground state.", "Another structure of this formula is level with the crystal within the error of its estimate. The estimate rests on a stored DFT result in VASP's r²SCAN, shifted by a fit to the scale of our DFT code's r²SCAN. Only the shift depends on a structure that a learned potential relaxed."]}, "run_times": {"this_property": ["Our DFT code, G₀W₀@r²SCAN quasiparticle energies with their ground state, 3 runs (10 atoms, 255 bands, 100 eV screening cutoff): from 9 s (16 k-points) to 23 s (64 k-points) on 4 vCPUs (AMD EPYC), summing to 44 s.", "Our DFT code, G₀W₀@r²SCAN quasiparticle energies with their ground state, 3 runs (10 atoms, 16 k-points): from 33 s (272 bands, 105 eV screening cutoff) to 5.9 min (1,004 bands, 260 eV screening cutoff) on 4 vCPUs (AMD EPYC), summing to 7.7 min.", "Our DFT code, r²SCAN single point with band energies (10 atoms, 121 k-points, bands at 8 k-points): 5 s on 4 vCPUs (AMD EPYC).", "Together these used 34 vCPU-minutes."]}}